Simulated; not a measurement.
{"formula": "Na3CoGa3O8", "space_group": "R-3m", "property": "relaxed structure and formation energy", "method": {"name": "r²SCAN+U (U = 2.3 eV on Co)", "program": "dft", "known_error": "On oxides and halides with a U in our tests, it missed measured formation enthalpies by 0.03 eV per atom and volumes by 1% on average. Its competing phases and elements may have used any of our builds. Put on one zero, their energies agreed within 0.13 meV per atom in nine of ten, but about one magnetic run in fifty ended in another state."}, "notes": ["A learned potential took the relaxation's first steps, and DFT finished it. No distortion of lower symmetry was looked for, except any that an order of spins or orbitals brings, so the crystal may be unstable against one.", "The hull is built from a list of measured and predicted phases of these elements, in the same method. Most of those were relaxed by a learned potential and then loosely by DFT, which in a few left the potential's cell as it was.", "The energies of the metals with a U, and of O₂, F₂ and Cl₂, each have a shift that is fitted to measured formation enthalpies.", "A label such as O1 counts that element's sites, in the structure's order.", "The formation energy is relative to bcc Na, Co's fitted energy, α-Ga and O₂'s fitted energy.", "Our list of phases has no other structure of this formula, so none was compared.", "In our tests on oxides, the gap in r²SCAN with a U missed measured ones by 0.5 eV on average, and was about as often too wide as too narrow.", "r²SCAN+U can choose the wrong magnetic order, or give one to a crystal that really has none."], "caution": "Some of these results are doubtful; see the notes after them.", "values": {"formation_energy_eV_per_atom": -1.898, "energy_above_hull_meV_per_atom": 17, "band_gap_eV": 1.73, "gap_is_direct": false, "least_direct_gap_eV": 2.0, "density_g_per_cm3": 4.83, "volume_Å3_per_atom": 10.65, "magnetic_order": "ferromagnetic", "kind_of_order_is_decided_in_this_method": false, "net_moment_μB_per_formula_unit": 1.0, "dimensions_of_bonding": 3, "is_polar": false, "nearest_neighbours_Å": {"Co–O": 1.9, "Ga–O": 1.99, "Na–O": 2.36}, "neighbours": {"Na": "6 O at 2.36 Å [NaO₆ octahedron, angles 73 to 107°]", "Co": "6 O at 1.90 Å [CoO₆ octahedron, angles 85 to 95°]", "Ga": "6 O (2 at 1.99 and 4 at 2.00 Å) [GaO₆ octahedron, angles 80 to 100°]", "O1": "3 Ga at 1.99 Å and 3 Na at 2.36 Å", "O2": "1 Co at 1.90 Å, 2 Ga at 2.00 Å and 2 Na at 2.36 Å"}, "shortest_distances_of_other_pairs_Å": {"Na–Na": 2.93, "Co–Ga": 2.93, "Ga–Ga": 2.93, "Na–Co": 3.17, "Na–Ga": 3.17}, "lowest_mixture_of_other_formulas": [{"formula": "NaGaO2", "space_group": "Pna2_1", "share_of_atoms": 0.667, "formation_energy_eV_per_atom": -2.134, "structure_is_from": "the Materials Project"}, {"formula": "NaCo2O4", "space_group": "Pmmn", "share_of_atoms": 0.233, "formation_energy_eV_per_atom": -1.334, "structure_is_from": "the Materials Project"}, {"formula": "Ga2O3", "space_group": "C2/m", "share_of_atoms": 0.083, "formation_energy_eV_per_atom": -2.176, "structure_is_from": "the Materials Project"}, {"formula": "O2", "share_of_atoms": 0.017}], "energy_above_that_mixture_meV_per_atom": 17}, "structure": {"cell": {"a": 5.863, "c": 16.106}, "sites": [["Na", "9d", 0.5, 0, 0.5], ["Co", "3a", 0, 0, 0], ["Ga", "9e", 0.5, 0, 0], ["O", "6c", 0, 0, 0.2684], ["O", "18h", 0.1592, 0.8408, 0.0625]], "relaxed_in": "r²SCAN+U (U = 2.3 eV on Co)", "before_relaxation": {"source": "a calculated one from the Alexandria database", "space_group": "R-3m", "cell": {"a": 5.947, "c": 16.378}, "sites": [["Na", "9d", 0.5, 0, 0.5], ["Co", "3a", 0, 0, 0], ["Ga", "9e", 0.5, 0, 0], ["O", "6c", 0, 0, 0.2685], ["O", "18h", 0.1586, 0.8414, 0.0623]]}}, "notes_on_the_results": {"notes": ["Another state ties with parallel spins, which are shown by convention.", "The lowest orders that were compared lie within 1 meV per magnetic atom of each other, so in this method the crystal would order only below about 10 K, if at all, unless other pairs of spins couple more strongly.", "Through its 6 O, Na shares edges with 4 Na, 2 Co and 4 Ga, and corners with 6 Ga. Through its 6 O, Co shares edges with 6 Na and 6 Ga. Through its 6 O, Ga shares edges with 4 Na, 2 Co and 4 Ga, and corners with 6 Na.", "The magnetic order is undecided, since the lowest states are too close to rank with confidence.", "The gap depends on the order: in r²SCAN+U and on the same k-points, another state, with opposed spins and no net moment, has a gap that is 0.18 eV wider.", "Occupations of the d shells' natural orbitals, out of 1 for each spin, with U = 2.3 eV on Co: Co, majority 1.00 × 3, 0.56 × 2 and minority 1.00 × 2, 0.41 × 2, 0.14.", "The electrons with a U may settle in several states, and this is the lowest that a search found in this cell.", "The band gap runs from the top of the valence bands at the zone-boundary point k = (0, 0, 1.5) in the minority spin to the bottom of the conduction bands at the zone-boundary point k = (0, 0.5, 1) in the other. The least direct gap within one spin lies at Γ. Here k is in the reciprocal axes of the conventional cell."]}, "run_times": {"relaxation_and_ground_state": ["The learned potential PET-OMat, first guess at the structure, which DFT may not use (15 atoms): 8 s on 4 vCPUs (AMD EPYC).", "r²SCAN+U single point, 11 runs: from 9 s (15 atoms, 50 k-points, spin-polarised, light settings) to 33 s (15 atoms, 200 k-points, spin-polarised, light settings) on 4 vCPUs (Intel Xeon), summing to 3.2 min.", "r²SCAN+U single point, 7 runs (spin-polarised): from 5 s (30 atoms, 32 k-points, light settings) to 23 s (30 atoms, 100 k-points, light settings) on 16 vCPUs, summing to 98 s.", "r²SCAN+U search for the lowest filling of the orbitals, 3 runs (15 atoms, 16 k-points, spin-polarised, light settings): 10 s to 2.4 min each on 4 vCPUs (Intel Xeon), summing to 4.8 min.", "r²SCAN+U relaxation (15 atoms, 4×4×4 k-mesh, spin-polarised, 6 steps): 17 s on 16 vCPUs (Intel Xeon).", "r²SCAN+U single point with band energies, 3 runs (15 atoms, 320 k-points, spin-polarised): from 7 s (bands at 61 k-points) to 18 s (bands at 30 k-points) on 16 vCPUs, summing to 33 s.", "Together these used 72 vCPU-minutes."]}}